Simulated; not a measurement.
{"formula": "Sc4AgIn3", "space_group": "P4/mmm", "property": "magnetic moments under pressure", "method": {"name": "r²SCAN, from cells of slightly less and more volume with the shape and atoms relaxed, at 0 K", "program": "dft", "known_error": "In our tests of r²SCAN on three strongly magnetic metals, the net moment's fall with pressure was within 12% of the measured one in two of them, but three times too small in YFe₂, and in 29 crystals whose d ln m/d ln V was 1 or more, another meta-GGA found no magnetic order in half, and typically differed by a factor of two in the rest."}, "notes": ["The remaining notes are on the crystal's structure and ground state.", "r²SCAN can give a metal moments that are too large, or that the real one lacks, and can choose the wrong order."], "caution": "The crystal's structure or ground state is in some doubt; see the notes after the results.", "values": {"log_moment_slope_with_log_volume": 0.38, "hydrostatic_bulk_modulus_GPa": 74.6}, "structure": {"cell": {"a": 3.311, "c": 15.878}, "sites": [["Sc", "2g", 0, 0, 0.1119], ["Sc", "2g", 0, 0, 0.3696], ["Ag", "1c", 0.5, 0.5, 0], ["In", "1d", 0.5, 0.5, 0.5], ["In", "2h", 0.5, 0.5, 0.239]], "relaxed_in": "r²SCAN", "starting_structure": "a calculated one from the Alexandria database"}, "ground_state": {"method": "r²SCAN", "program": "dft", "energy_above_hull_meV_per_atom": 19, "magnetic_order": "antiferromagnetic", "kind_of_order_is_decided_in_this_method": false}, "notes_on_the_results": {"notes": ["With 2% less and more volume (steps of 0.02 in ln V), and the shape and atoms relaxed, in the same magnetic order, the pressure changes by +1.56 and −1.42 GPa, which is a bulk modulus of 74.6 GPa. Each 1% of volume changes a by 0.36% and c by 0.28%.", "The integral of the spin density's size, which is 0.22 μB per atom, changes by −0.76% when squeezed and by +0.77% when stretched, so d ln m/d ln V is 0.38.", "The remaining notes are on the crystal's structure and ground state.", "The magnetic order is undecided, since the lowest states are too close to rank with confidence."]}, "run_times": {"this_property": ["r²SCAN relaxation in a fixed cell, 5 runs (8 atoms, 484 k-points, spin-polarised): from 17 s (1 step) to 40 s (3 steps) on 16 vCPUs (AMD EPYC), summing to 2.1 min."]}}